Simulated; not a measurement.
{"molecule": "TaCl4I", "what": "How tetrachloroiodotantalum ionises, takes up an electron and breaks into ions, in the gas", "formula": "Cl4ITa", "about": "Each species is calculated as one molecule in vacuum, in its lowest form found. Molecules are chosen to fill series, and some have never been made.", "series": ["The ions of TaCl4X, in the gas", "The ions of TaClₙI, in the gas", "The ions of TaCl₅₋ₙIₙ, in the gas", "Ions by the loss of Cl from TaCl4X, in the gas", "Ions by the loss of Cl from TaClₙI, in the gas", "Ions by the loss of X from TaCl4X, in the gas", "Ions by the loss of I from TaClₙI, in the gas"], "method": {"program": "PySCF 2.15.1, with density fitting. Our own code converges most of its orbitals, by direct minimisation, moves the atoms, and does some of its sums in a faster order.", "structures": "Relaxed in ωB97X-D3(BJ) and def2-TZVP (def2-SVP on C and H past 12 atoms), with core potentials beyond Kr, and with diffuse s and p functions for an anion. Differences of its forces gave the harmonic vibrations. Hirshfeld's charges and spins rest on spherical, spin-restricted Hartree–Fock atoms in their ground configurations, with fractional fillings.", "search": "A neutral's shapes, conformers and spins were searched with the learned potential OrbMol-v2, and then with DFT. Each ion was relaxed in its likely spins, first in def2-SVP, from the neutral's structure, from forms that the potential proposed and, with up to 8 atoms, from stretched and bent ones. It's the lowest form that any start reached, even if its bonds changed. Other isomers weren't searched for, and may lie lower.", "energies": "Differences of single points on those structures, with all electrons and scalar relativity (X2C), in x2c-TZVPPall with diffuse s, p and d functions (on H, x2c-TZVPall with a diffuse s). Each electronic state is the lowest found in ωB97X-D3(BJ), and the other methods start from it. Open shells are unrestricted, and so is a singlet where that was found to lower it. The main method is ωB97M-V, whose VV10 term is added after convergence, and B2GP-PLYP is a double hybrid. Each species has the spin that is lowest in ωB97M-V, unless all three other functionals put another lower. PBE0, and r²SCAN more so, tend to spread a hole or an extra electron too widely, which makes such ions too stable. An anion counts only if it holds its electron, in ωB97M-V and at its own structure, since the energy of one that doesn't depends on the basis.", "CCSD(T)": "On BHandHLYP's determinant of the same state, in x2c-QZVPPall with diffuse s to f functions (on H, x2c-TZVPPall with diffuse s and p). The empty orbitals are cut to the natural ones with fillings over about 10⁻⁴, and MP2 adds the rest. The valence is correlated, with the outer core of groups 1 to 12 and the filled d shell of groups 13 and 14. It isn't extrapolated to a complete basis.", "shared_terms": "Every method's value includes the same spin–orbit shift, from two-component X2C with Boettger's screening, in a split-valence basis, with 30% exact and 70% non-collinear Slater exchange, whose spin part is scaled where a transition metal's spin would otherwise change. In tests that scaling itself lowered a state by up to 0.14 eV (2% of an ionisation energy), and which states had it isn't recorded. The shift can also miss much of a degenerate level's lowering, which matters most in small radicals of heavy metals. Adiabatic values and thresholds are for 0 K, with the same unscaled zero-point energies. Vertical ones have none. An affinity is positive where the anion lies below the neutral.", "neutrals_whose_search_was_refined_in_PBE0-D3(BJ)_in_dft": ["TaCl4I", "TaCl3I", "TaCl4"]}, "checks_against_measurements": ["On 24 measured vertical ionisation energies of transition metals' compounds (d⁰ and d¹⁰ halides and oxides, metallocenes and two carbonyls), ωB97M-V is off by a mean of 0.22 eV (2.3%), which passes the limit of 5% that was set beforehand, as do its trends. It had no case like this one, so this counts as unchecked.", "On 23 measured adiabatic ionisation energies of transition metals' compounds (small oxides, carbonyls, Cp compounds and three monofluorides), ωB97M-V is off by a mean of 0.22 eV (2.9%), which passes the limit of 5% that was set beforehand, as do its trends. It had no case like this one, so this counts as unchecked.", "On 36 measured adiabatic electron affinities of transition metals' compounds (mostly oxides and carbonyls, with only two halides), ωB97M-V is off by a mean of 0.20 eV (9.8%), which passes the limit of 12% that was set beforehand, as do its trends. It had no case like this one, so this counts as unchecked.", "On 14 measured vertical detachment energies (two thirds of them of metal halides' closed-shell anions), ωB97M-V is off by a mean of 0.13 eV (2.7%), but that is too few to judge. It gave no value for 1 more. Its mean signed error is -2.0%, and its largest is 0.22 eV. Its differences between related molecules are 17% off, and 5 of the 5 that are clearly not zero have the right sign. The other methods' mean errors are PBE0-D3(BJ) 11.1% on 14, r²SCAN-D4 15.0% on 14, B2GP-PLYP-D3(BJ) 5.4% on 14, CCSD(T) 1.2% on 14.", "On 16 measured thresholds of dissociative ionisation (of halomethanes, three hydrides and three carbonyls), ωB97M-V is off by a mean of 0.25 eV (2.1%), which passes the limit of 3% that was set beforehand, as do its trends. It had no case like this one, so this counts as unchecked.", "Vertical affinities and the other thresholds have no check of their own."], "check_of_the_search": "120 of these molecules, of up to 25 atoms, were drawn at random and calculated again from other starts, with twice the search. Of 63 main-group ones, 59 kept their ionisation energies and adiabatic affinity within 0.05 eV (about 0.5% of an ionisation energy), and in 1 a value changed by over 0.2 eV or only one search found the ion. Of 57 with a transition metal, 54 kept their ionisation energies and adiabatic affinity within 0.05 eV (about 0.5% of an ionisation energy), and in none a value changed by over 0.2 eV or only one search found the ion.", "check_in_a_second_code": "Psi4 1.11 repeated ωB97M-V's single points for 56 small molecules drawn at random, from its own first guess and with no search for the electronic state. Of 99 adiabatic ionisation energies and affinities, 88 agree within 0.02 eV (about 0.2% of an ionisation energy, or 1% of an affinity), and 9 differ by over 0.1 eV. In 8 of those Psi4's total energies are the higher, as they would be if it stopped in a higher state. The median difference is 0.3 meV. ", "doubts": ["ωB97X-D3(BJ)'s bonds from iodine to heavy atoms are often 1 to 2% shorter than PBE0-D3(BJ)'s, and probably too short and stiff. We estimate that this lowers every method's vertical affinity and detachment energy by about 0.05 eV for each iodine, and by up to 0.3 eV (10 to 17%) in SnI4.", "Some of these results are doubtful; see the notes after them."], "ionisation": {"vertical_ionisation_energy": {"eV": {"ωB97M-V": 9.84, "PBE0-D3(BJ)": 9.75, "r²SCAN-D4": 9.64, "B2GP-PLYP-D3(BJ)": 9.83, "CCSD(T)": 9.89}, "agreement": "They agree on its sign, and span 0.25 eV (3% of ωB97M-V's).", "of_which_eV": {"spin–orbit": -0.12}}, "adiabatic_ionisation_energy": {"eV": {"ωB97M-V": 9.13, "PBE0-D3(BJ)": 9.07, "r²SCAN-D4": 9.04, "B2GP-PLYP-D3(BJ)": 9.15, "CCSD(T)": 9.19}, "agreement": "They agree on its sign, and span 0.15 eV (2% of ωB97M-V's).", "of_which_eV": {"zero-point": 0.0, "spin–orbit": -0.08}}, "the_ion's_relaxation_from_the_neutral's_structure_in_ωB97M-V_eV": -0.76, "the_orbital_that_is_emptied_in_ωB97M-V": {"percent_on": {"I 5p": 82, "Cl 3p": 17}, "rms_radius_Å": 1.9, "without_that_electron_it_is_a": "doublet"}}, "attachment": {"vertical_electron_affinity": {"eV": {"ωB97M-V": 2.58, "PBE0-D3(BJ)": 2.36, "r²SCAN-D4": 2.2, "B2GP-PLYP-D3(BJ)": 2.26, "CCSD(T)": 2.39}, "agreement": "They agree on its sign, and span 0.38 eV (15% of ωB97M-V's).", "of_which_eV": {"spin–orbit": 0.06}}, "adiabatic_electron_affinity": {"eV": {"ωB97M-V": 2.92, "PBE0-D3(BJ)": 2.66, "r²SCAN-D4": 2.52, "B2GP-PLYP-D3(BJ)": 2.57, "CCSD(T)": 2.74}, "agreement": "They agree on its sign, and span 0.40 eV (14% of ωB97M-V's).", "of_which_eV": {"zero-point": 0.02, "spin–orbit": 0.08}}, "anion's_vertical_detachment_energy": {"eV": {"ωB97M-V": 3.17, "PBE0-D3(BJ)": 2.89, "r²SCAN-D4": 2.7, "B2GP-PLYP-D3(BJ)": 2.78, "CCSD(T)": 2.91}, "agreement": "They agree on its sign, and span 0.47 eV (15% of ωB97M-V's).", "of_which_eV": {"spin–orbit": 0.09}}, "the_ion's_relaxation_from_the_neutral's_structure_in_ωB97M-V_eV": -0.29, "the_extra_electron's_orbital_in_the_relaxed_anion_in_ωB97M-V": {"percent_on": {"Ta 5d": 67, "Cl 3p": 18, "I 5p": 8, "beyond the free atoms' filled and partly filled shells": 7}, "rms_radius_Å": 1.8, "without_that_electron_it_is_a": "singlet"}}, "breaking": {"a_threshold_is": "The least energy that an electron has to bring, for two parts at rest in their lowest forms. An ion can appear later than that, since no barrier or rate of breaking is calculated, and attachment happens only at the molecule's resonances, which aren't calculated either. A negative threshold means that the step gives out energy. To break a bond into neutrals or an ion pair, an electron usually has to excite the molecule first, which can take several eV more than the energy given. Only the breaks that are listed were calculated, and another, such as one within a ligand or the loss of H2 or HX, may need less.", "breaks": [{"parts": [{"species": "TaCl3I", "name": "trichloroiodotantalum", "spins": {"TaCl3I": "doublet", "TaCl3I⁺": "singlet", "TaCl3I⁻": "triplet"}, "in_ωB97M-V_eV": {"adiabatic ionisation energy": 7.15, "adiabatic electron affinity": 2.14}}, {"species": "Cl", "name": "chlorine atom", "spins": {"Cl": "doublet", "Cl⁺": "triplet", "Cl⁻": "singlet"}, "in_ωB97M-V_eV": {"adiabatic ionisation energy": 12.99, "adiabatic electron affinity": 3.59}}], "thresholds": [{"bond dissociation energy at 0 K": "TaCl4I → TaCl3I + Cl", "eV": {"ωB97M-V": 3.46, "PBE0-D3(BJ)": 3.59, "r²SCAN-D4": 3.72, "B2GP-PLYP-D3(BJ)": 3.7, "CCSD(T)": 3.54}, "agreement": "They agree on its sign, and span 0.26 eV (8% of ωB97M-V's).", "of_which_eV": {"zero-point": -0.05, "spin–orbit": -0.08}}, {"dissociative ionisation": "e⁻ + TaCl4I → TaCl3I⁺ + Cl + 2 e⁻", "eV": {"ωB97M-V": 10.61, "PBE0-D3(BJ)": 10.57, "r²SCAN-D4": 10.59, "B2GP-PLYP-D3(BJ)": 10.53, "CCSD(T)": 10.51}, "agreement": "They agree on its sign, and span 0.10 eV (1% of ωB97M-V's).", "of_which_eV": {"zero-point": -0.03, "spin–orbit": -0.07}, "dissociation_energy_of_TaCl4I⁺_into_these_in_ωB97M-V_eV": 1.49}, {"dissociative ionisation": "e⁻ + TaCl4I → TaCl3I + Cl⁺ + 2 e⁻", "eV": {"ωB97M-V": 16.45, "PBE0-D3(BJ)": 16.56, "r²SCAN-D4": 16.74, "B2GP-PLYP-D3(BJ)": 16.59, "CCSD(T)": 16.45}, "agreement": "They agree on its sign, and span 0.29 eV (2% of ωB97M-V's).", "of_which_eV": {"zero-point": -0.05, "spin–orbit": -0.05}, "dissociation_energy_of_TaCl4I⁺_into_these_in_ωB97M-V_eV": 7.32}, {"dissociative attachment": "e⁻ + TaCl4I → TaCl3I⁻ + Cl", "eV": {"ωB97M-V": 1.32, "PBE0-D3(BJ)": 1.61, "r²SCAN-D4": 1.81, "B2GP-PLYP-D3(BJ)": 1.79, "CCSD(T)": 1.54}, "agreement": "They agree on its sign, and span 0.49 eV (37% of ωB97M-V's).", "of_which_eV": {"zero-point": -0.07, "spin–orbit": -0.08}, "dissociation_energy_of_TaCl4I⁻_into_these_in_ωB97M-V_eV": 4.25}, {"dissociative attachment": "e⁻ + TaCl4I → TaCl3I + Cl⁻", "eV": {"ωB97M-V": -0.13, "PBE0-D3(BJ)": 0.07, "r²SCAN-D4": 0.15, "B2GP-PLYP-D3(BJ)": 0.19, "CCSD(T)": 0.02}, "agreement": "They disagree on its sign, and span 0.32 eV (246% of ωB97M-V's).", "of_which_eV": {"zero-point": -0.05, "spin–orbit": -0.04}, "dissociation_energy_of_TaCl4I⁻_into_these_in_ωB97M-V_eV": 2.8}, {"ion pair": "e⁻ + TaCl4I → TaCl3I⁺ + Cl⁻ + e⁻", "eV": {"ωB97M-V": 7.03, "PBE0-D3(BJ)": 7.05, "r²SCAN-D4": 7.02, "B2GP-PLYP-D3(BJ)": 7.02, "CCSD(T)": 6.99}, "agreement": "They agree on its sign, and span 0.06 eV (1% of ωB97M-V's).", "of_which_eV": {"zero-point": -0.03, "spin–orbit": -0.03}}]}, {"parts": [{"species": "TaCl4", "name": "tantalum tetrachloride", "spins": {"TaCl4": "doublet", "TaCl4⁺": "singlet", "TaCl4⁻": "triplet"}, "in_ωB97M-V_eV": {"adiabatic ionisation energy": 7.26, "adiabatic electron affinity": 1.92}}, {"species": "I", "name": "iodine atom", "spins": {"I": "doublet", "I⁺": "triplet", "I⁻": "singlet"}, "in_ωB97M-V_eV": {"adiabatic ionisation energy": 10.32, "adiabatic electron affinity": 2.92}}], "thresholds": [{"bond dissociation energy at 0 K": "TaCl4I → TaCl4 + I", "eV": {"ωB97M-V": 1.93, "PBE0-D3(BJ)": 2.21, "r²SCAN-D4": 2.27, "B2GP-PLYP-D3(BJ)": 2.4, "CCSD(T)": 2.11}, "agreement": "They agree on its sign, and span 0.47 eV (24% of ωB97M-V's).", "of_which_eV": {"zero-point": -0.03, "spin–orbit": -0.3}}, {"dissociative ionisation": "e⁻ + TaCl4I → TaCl4⁺ + I + 2 e⁻", "eV": {"ωB97M-V": 9.18, "PBE0-D3(BJ)": 9.34, "r²SCAN-D4": 9.29, "B2GP-PLYP-D3(BJ)": 9.43, "CCSD(T)": 9.24}, "agreement": "They agree on its sign, and span 0.25 eV (3% of ωB97M-V's).", "of_which_eV": {"zero-point": -0.01, "spin–orbit": -0.28}, "dissociation_energy_of_TaCl4I⁺_into_these_in_ωB97M-V_eV": 0.06}, {"dissociative ionisation": "e⁻ + TaCl4I → TaCl4 + I⁺ + 2 e⁻", "eV": {"ωB97M-V": 12.25, "PBE0-D3(BJ)": 12.58, "r²SCAN-D4": 12.66, "B2GP-PLYP-D3(BJ)": 12.67, "CCSD(T)": 12.36}, "agreement": "They agree on its sign, and span 0.42 eV (3% of ωB97M-V's).", "of_which_eV": {"zero-point": -0.03, "spin–orbit": -0.51}, "dissociation_energy_of_TaCl4I⁺_into_these_in_ωB97M-V_eV": 3.12}, {"dissociative attachment": "e⁻ + TaCl4I → TaCl4⁻ + I", "eV": {"ωB97M-V": 0.0, "PBE0-D3(BJ)": 0.42, "r²SCAN-D4": 0.57, "B2GP-PLYP-D3(BJ)": 0.66, "CCSD(T)": 0.29}, "agreement": "They leave its sign open, as one is within 0.05 eV of zero, and span 0.66 eV.", "of_which_eV": {"zero-point": -0.06, "spin–orbit": -0.32}, "dissociation_energy_of_TaCl4I⁻_into_these_in_ωB97M-V_eV": 2.93}, {"dissociative attachment": "e⁻ + TaCl4I → TaCl4 + I⁻", "eV": {"ωB97M-V": -1.0, "PBE0-D3(BJ)": -0.75, "r²SCAN-D4": -0.73, "B2GP-PLYP-D3(BJ)": -0.51, "CCSD(T)": -0.83}, "agreement": "They agree on its sign, and span 0.49 eV (49% of ωB97M-V's).", "of_which_eV": {"zero-point": -0.03, "spin–orbit": 0.0}, "dissociation_energy_of_TaCl4I⁻_into_these_in_ωB97M-V_eV": 1.92}, {"ion pair": "e⁻ + TaCl4I → TaCl4⁺ + I⁻ + e⁻", "eV": {"ωB97M-V": 6.26, "PBE0-D3(BJ)": 6.38, "r²SCAN-D4": 6.29, "B2GP-PLYP-D3(BJ)": 6.51, "CCSD(T)": 6.3}, "agreement": "They agree on its sign, and span 0.25 eV (4% of ωB97M-V's).", "of_which_eV": {"zero-point": -0.01, "spin–orbit": 0.02}}]}], "notes": ["In ωB97M-V the lowest dissociative ionisation here is e⁻ + TaCl4I → TaCl4⁺ + I + 2 e⁻, at 9.18 eV. It's the lowest in the other methods too.", "In ωB97M-V the lowest dissociative attachment here is e⁻ + TaCl4I → TaCl4 + I⁻, at -1.00 eV. It's the lowest in the other methods too."]}, "structures": [{"species": "TaCl4I", "spin": "singlet", "in_ωB97X-D3(BJ)": {"parts": [{"part": "Ta", "count": 1, "Hirshfeld_charge_e": 0.54}, {"part": "Cl", "count": 2, "distances_Å": {"Ta–Cl": 2.268}, "Hirshfeld_charge_e": -0.1}, {"part": "Cl", "count": 2, "distances_Å": {"Ta–Cl": 2.31}, "Hirshfeld_charge_e": -0.15}, {"part": "I", "count": 1, "distances_Å": {"Ta–I": 2.608}, "Hirshfeld_charge_e": -0.04}], "angles_degrees": {"Cl–Ta–Cl": [90, 122, 180], "Cl–Ta–I": [90, 119]}, "zero_point_energy_eV": 0.165, "harmonic_wavenumbers_cm⁻¹": "50 58 123 128 132 176 188 224 356 383 418 421", "atoms_Å": "Ta 0.000 0.000 0.000; Cl -1.382 -1.772 0.309; Cl -1.416 1.325 1.255; Cl 1.417 -1.324 -1.255; Cl -0.238 1.412 -1.759; I 1.915 0.422 1.719"}}, {"species": "TaCl4I⁺", "spin": "doublet", "⟨S²⟩_in_ωB97M-V": 0.75, "starts_relaxed": {"by the learned potential": 19, "by DFT": 9}, "in_ωB97X-D3(BJ)": {"parts": [{"part": "Ta", "count": 1, "Hirshfeld_charge_e": 0.61, "Hirshfeld_spin": 0.01}, {"part": "Cl", "count": 2, "distances_Å": {"Ta–Cl": 2.207}, "Hirshfeld_charge_e": 0.04, "Hirshfeld_spin": 0.0}, {"part": "Cl", "count": 1, "distances_Å": {"Ta–Cl": 2.253}, "Hirshfeld_charge_e": -0.03, "Hirshfeld_spin": 0.01}, {"part": "Cl", "count": 1, "distances_Å": {"Ta–Cl": 2.349}, "Hirshfeld_charge_e": -0.01, "Hirshfeld_spin": 0.21}, {"part": "I", "count": 1, "distances_Å": {"Ta–I": 2.742}, "Hirshfeld_charge_e": 0.36, "Hirshfeld_spin": 0.77}], "angles_degrees": {"Cl–Ta–Cl": [96, 97, 100, 110, 151], "Cl–Ta–I": [68, 83, 123, 126]}, "zero_point_energy_eV": 0.169, "harmonic_wavenumbers_cm⁻¹": "15 94 108 121 147 148 172 191 366 427 464 469", "atoms_Å": "Ta 0.000 0.000 0.000; Cl -1.410 -1.688 0.179; Cl -0.857 1.398 1.545; Cl 1.787 -1.228 -0.903; Cl -0.430 1.163 -1.829; I 2.265 0.203 1.532"}}, {"species": "TaCl4I⁻", "spin": "doublet", "⟨S²⟩_in_ωB97M-V": 0.75, "starts_relaxed": {"by the learned potential": 19, "by DFT": 9}, "in_ωB97X-D3(BJ)": {"parts": [{"part": "Ta", "count": 1, "Hirshfeld_charge_e": 0.39, "Hirshfeld_spin": 0.78}, {"part": "Cl", "count": 1, "distances_Å": {"Ta–Cl": 2.318}, "Hirshfeld_charge_e": -0.21, "Hirshfeld_spin": 0.0}, {"part": "Cl", "count": 2, "distances_Å": {"Ta–Cl": 2.326}, "Hirshfeld_charge_e": -0.24, "Hirshfeld_spin": 0.04}, {"part": "Cl", "count": 1, "distances_Å": {"Ta–Cl": 2.398}, "Hirshfeld_charge_e": -0.33, "Hirshfeld_spin": 0.06}, {"part": "I", "count": 1, "distances_Å": {"Ta–I": 2.751}, "Hirshfeld_charge_e": -0.36, "Hirshfeld_spin": 0.06}], "angles_degrees": {"Cl–Ta–Cl": [90, 113, 123, 125], "Cl–Ta–I": [90, 179]}, "zero_point_energy_eV": 0.14, "harmonic_wavenumbers_cm⁻¹": "30 56 81 110 129 136 152 171 310 338 366 377", "atoms_Å": "Ta 0.000 0.000 0.000; Cl 1.152 2.011 0.031; Cl 0.272 -1.662 -1.605; Cl -1.710 1.022 -1.334; Cl -1.582 -0.562 1.613; I 1.982 -1.142 1.529"}}], "notes_on_the_results": {"doubts": ["The spin–orbit shift, which is only rough for a transition metal's ions, is 0.51 eV for e⁻ + TaCl4I → TaCl4 + I⁺ + 2 e⁻ (and over 0.3 eV for 2 more thresholds).", "The singlet of TaCl4⁻ lies too close to its triplet to be sure of its spin."]}, "run_times": ["ωB97X-D3(BJ) relaxations of a neutral species, with its vibrations, and its single points in four functionals and with spin–orbit coupling, and its ions at that structure, its Hartree–Fock orbitals and its dipole in small fields, in PySCF, 3 runs (5 to 6 atoms): 790 to 1,227 s each on 8 vCPUs (AMD EPYC, Intel Xeon).", "CCSD(T) in a quadruple-zeta basis, in PySCF, 6 runs (6 atoms): 493 to 3,988 s each on 32 vCPUs (AMD EPYC, Intel Xeon).", "search over the ions' shapes, conformers and spins, with the learned potential OrbMol-v2, 3 runs (5 to 6 atoms): 27 to 30 s each on 4 vCPUs (AMD EPYC).", "ωB97X-D3(BJ) relaxations of a cation, with its vibrations, and its single points in four functionals and with spin–orbit coupling, in PySCF, 3 runs (5 to 6 atoms): 286 to 1,685 s each on 8 vCPUs (AMD EPYC).", "ωB97X-D3(BJ) relaxations of an anion, with its vibrations, and its single points in four functionals and with spin–orbit coupling, in PySCF, 3 runs (5 to 6 atoms): 1,325 to 2,051 s each on 8 vCPUs (AMD EPYC).", "CCSD(T) in a quadruple-zeta basis, in PySCF, 12 runs (5 atoms): 331 to 4,240 s each on 16 vCPUs (AMD EPYC, Intel Xeon).", "ωB97X-D3(BJ) relaxations of a neutral species, with its vibrations, and its single points in four functionals and with spin–orbit coupling, and its ions at that structure, its Hartree–Fock orbitals and its dipole in small fields, in PySCF, 2 runs (1 atoms): 20 to 43 s each on 4 vCPUs (AMD EPYC).", "CCSD(T) in a quadruple-zeta basis, in PySCF, 6 runs (1 atoms): 6 to 45 s each on 4 vCPUs (AMD EPYC).", "ωB97X-D3(BJ) relaxations of a cation, with its vibrations, and its single points in four functionals and with spin–orbit coupling, in PySCF, 2 runs (1 atoms): 14 to 61 s each on 4 vCPUs (AMD EPYC).", "ωB97X-D3(BJ) relaxations of an anion, with its vibrations, and its single points in four functionals and with spin–orbit coupling, in PySCF, 2 runs (1 atoms): 13 to 39 s each on 4 vCPUs (AMD EPYC)."]}